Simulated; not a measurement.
{"formula": "Ca5La", "space_group": "P-6m2", "property": "electron–phonon coupling and superconductivity", "method": {"name": "An attempt at harmonic phonons and their coupling to the electrons by linear response in r²SCAN, without spin–orbit coupling", "program": "dft", "known_error": "In our tests, several metals that have been made had an imaginary phonon in PBEsol, and of the 48 that didn't, three had one in r²SCAN."}, "notes": ["The run wasn't on the structure given, but on the one to which it relaxes again in r²SCAN without moments.", "The remaining notes are on the crystal's structure and ground state.", "r²SCAN can give a metal moments that are too large, or that the real one lacks, and can choose the wrong order."], "values": {"electron_phonon_coupling_lambda": null, "superconducting_temperature_K": null}, "structure": {"cell": {"a": 3.918, "c": 19.189}, "sites": [["Ca", "1a", 0, 0, 0], ["Ca", "2g", 0, 0, 0.336], ["Ca", "2h", "1/3", "2/3", 0.1673], ["La", "1d", "1/3", "2/3", 0.5]], "relaxed_in": "r²SCAN", "starting_structure": "a calculated one from the Alexandria database"}, "ground_state": {"method": "r²SCAN", "program": "dft", "energy_above_hull_meV_per_atom": 5, "magnetic_order": "antiferromagnetic"}, "notes_on_the_results": {"notes": ["No value is given. The ground state has moments, which a run in PBEsol didn't keep, and this calculation is of the crystal without them.", "In r²SCAN it has an imaginary harmonic phonon, of 2.5i meV at q = (0.33, 0.33, 0) in the reciprocal axes of the cell that is given. The crystal may distort, or be held by its atoms' own motion, or the functional may be wrong. A mode this small can also come from too few k-points. In that phonon, La has 80% of the atoms' mean square displacement and Ca 20%. That displacement is 81% in the plane of a and b and 19% along c. Of the mean square motion between La and its nearest neighbours (Ca and La), 37% is along the bonds and the rest across them."]}, "run_times": {"this_property": ["r²SCAN single point (6 atoms, 72 k-points): 12 s on 4 vCPUs (Intel Xeon).", "r²SCAN relaxation (6 atoms, 200 k-points, 5 steps): 32 s on 4 vCPUs (Intel Xeon).", "r²SCAN relaxation (6 atoms, 507 k-points, 2 steps): 11 s on 16 vCPUs (Intel Xeon).", "r²SCAN DFPT electron–phonon coupling with its ground state, Boltzmann resistivity and Eliashberg equations, stopped early after an imaginary phonon (6 atoms, 243 k-points, 9-point q-mesh): 4.9 min on 16 vCPUs (Intel Xeon).", "Together these used 85 vCPU-minutes."]}}